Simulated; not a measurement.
{"formula": "LaBr3", "space_group": "P6_3/m", "property": "relaxed structure and ground state", "method": {"name": "PBE", "program": "VASP 6.6.1", "in_general": "The crystal is relaxed with density functional theory in VASP, a plane-wave PAW code, using PBE, a GGA functional, with spin. DFT starts from a learned potential's guess (PET-MAD or PET-OMat) where that lies near the starting structure, and from the starting structure too where the guess goes far. A few collinear magnetic orders are tried wherever a moment survives, and the relaxation keeps the starting symmetry unless such an order lowers it. All this is at 0 K, for perfectly ordered crystals, without zero-point energy, spin–orbit coupling, a Hubbard U or long-range dispersion forces. VASP gives the energies, forces and stresses, and our own optimiser moves the atoms and the cell, with the stress corrected for the finite cutoff."}, "structure": {"cell": {"a": 8.13, "c": 4.507}, "sites": [["La", "2c", "1/3", "2/3", 0.25], ["Br", "6h", 0.3896, 0.0876, 0.25]], "relaxed_in": "PBE", "starting_structure": "a measured one from the Crystallography Open Database", "before_relaxation": {"space_group": "P6_3/m", "cell": {"a": 7.965, "c": 4.512}, "sites": [["La", "2c", "1/3", "2/3", 0.25], ["Br", "6h", 0.3851, 0.0863, 0.25]]}}, "values": {"volume_Å3_per_atom": 32.25, "density_g_per_cm3": 4.87, "formation_energy_eV_per_atom": -2.021, "band_gap_eV": 2.97, "least_direct_gap_eV": 3.02, "magnetic_order": "none"}, "measured": ["Measured at an unlisted temperature: a = 7.965 Å and c = 4.512 Å (Krämer et al., Zeitschrift für anorganische und allgemeine Chemie 575, 61, 1989; COD 1540318). The relaxed volume is 4.1% larger. In the measured cell, the relaxed fractional coordinates put every atom within 0.04 Å of its measured place."], "notes_on_the_results": {"notes": ["Relaxed LaBr₃: space group P6_3/m, 8 atoms in the primitive cell, 32.25 Å³ per atom, 4.87 g/cm³", "Neighbours: La has 9 Br (6 at 3.11 and 3 at 3.22 Å) [LaBr₉ tricapped trigonal prism]. Br has 3 La (2 at 3.11 and 1 at 3.22 Å).", "Formation energy: −2.021 eV per atom, from double hcp La (space group P6_3/mmc) and solid Br₂ (space group Cmce).", "Magnetism: no moments survive from a start with parallel spins.", "Band gap (PBE): 2.97 eV, indirect, from Γ to A. The least direct gap is 3.02 eV, at Γ."]}, "run_times": {"this_calculation": ["VASP, PBE single point, 2 runs (8 atoms): 36 s (36 k-points, spin-polarised, light settings) and 36 s (112 k-points) on 16 vCPUs (AMD EPYC).", "The learned potential PET-OMat, finite-difference Hessian to precondition DFT's relaxation (8 atoms): 9 s on 4 vCPUs (AMD EPYC).", "VASP, PBE relaxation (8 atoms, 36 k-points, 3 steps): 51 s on 16 vCPUs (AMD EPYC).", "VASP, PBE single point with band energies (8 atoms, 45 k-points, bands at 70 k-points): 35 s on 16 vCPUs (AMD EPYC).", "Together these used 43 vCPU-minutes."]}}